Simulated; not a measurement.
{"formula": "Ba3HfS5", "space_group": "I4/mcm", "property": "dielectric response", "method": {"name": "r²SCAN perturbation theory for the field, and r²SCAN+rVV10 finite displacements for the vibrations, at 0 K", "program": "dft", "known_error": "In our tests against measurements, in r²SCAN, electronic permittivities over 5, in transition metals' compounds, were typically 16% too high (12 crystals)."}, "notes": ["The indices and the reflectance, at normal incidence, hold well below the gap and above the vibrations, and the polarisability is by Clausius and Mossotti's relation. A single permittivity is a mean over directions, and the single index and the reflectance follow from the mean electronic permittivity. The principal indices are listed lowest first, and the birefringence is their spread.", "Tensors have x along a and y in the plane of a and b, and a Born tensor is that of the atom at its site's listed position, with a row for each direction of the field. An element's sites are numbered in the structure's order.", "The listed frequencies are harmonic, at Γ and transverse, with each degenerate set given once, and a negative one is imaginary. Stability away from Γ wasn't calculated.", "The values leave out spin–orbit coupling.", "The remaining notes are on the crystal's structure and ground state.", "The gap in r²SCAN+rVV10 is typically 20 to 30% too narrow, by our tests."], "values": {"static_permittivity": null, "electronic_permittivity": 5.15, "ionic_permittivity": null, "refractive_index": 2.27, "principal_refractive_indices": [2.259, 2.259, 2.292], "birefringence": 0.033, "reflectance_below_the_gap": 0.151, "electronic_polarisability_Å3_per_formula_unit": 35.4, "static_permittivity_tensor": null, "electronic_permittivity_tensor": [[5.1, 0, 0], [0, 5.1, 0], [0, 0, 5.25]], "born_charges_e": [{"site": "Ba1", "mean": 2.7, "tensor": [[2.73, 0, 0], [0, 2.73, 0], [0, 0, 2.63]]}, {"site": "Ba2", "mean": 2.74, "tensor": [[2.74, -0.01, 0], [-0.01, 2.74, 0], [0, 0, 2.76]]}, {"site": "Hf", "mean": 2.92, "tensor": [[2.65, 0, 0], [0, 2.65, 0], [0, 0, 3.47]]}, {"site": "S1", "mean": -2.78, "tensor": [[-2.86, 0.36, 0], [-0.36, -2.86, 0], [0, 0, -2.62]]}, {"site": "S2", "mean": -2.08, "tensor": [[-2.0, -0.5, -0.52], [-0.5, -2.0, -0.52], [-0.68, -0.68, -2.25]]}], "infrared_active_frequencies_cm-1": [-23, 71, 76, 85, 103, 111, 125, 139, 156, 184, 211, 398, 400], "permittivity_that_each_adds": null, "other_optical_frequencies_cm-1": [35, 51, 67, 67, 81, 81, 90, 93, 98, 105, 108, 113, 118, 135, 144, 148, 164, 177, 189, 194, 394, 399, 420, 423], "highest_polar_longitudinal_frequency_cm-1": 429}, "structure": {"cell": {"a": 8.427, "c": 14.38}, "sites": [["Ba", "4a", 0, 0, 0.25], ["Ba", "8h", 0.1606, 0.6606, 0], ["Hf", "4b", 0, 0.5, 0.25], ["S", "4c", 0, 0, 0], ["S", "16l", 0.1554, 0.6554, 0.3507]], "relaxed_in": "r²SCAN+rVV10", "starting_structure": "a calculated one from the Alexandria database"}, "ground_state": {"method": "r²SCAN+rVV10", "program": "dft", "energy_above_hull_meV_per_atom": 75, "magnetic_order": "none"}, "notes_on_the_results": {"notes": ["The static permittivity is too unsure to count as a result. A vibration at Γ is imaginary, at 23i cm⁻¹, so in r²SCAN+rVV10 the crystal would distort, unless zero-point motion or heat holds it. The ions' response holds only at a minimum. Moving the atoms along the vibration at 23i cm⁻¹ would lower the space group to I4cm. From the electrons and the real vibrations alone, the static permittivity would be 13.4 in the plane of a and b and 11.5 along c, with a mean of 12.8. That leaves out a polar vibration that came out imaginary or at zero, so a real crystal's value may be far higher for a field along that vibration's dipole.", "The lowest optical vibration's kinetic energy is 70% Ba and 27% S, and the highest one's 100% S.", "By site, the lowest vibration's kinetic energy is 67% Ba1 and 25% S1.", "The structure's symmetry forbids piezoelectricity."]}, "run_times": {"this_property": ["r²SCAN+rVV10 finite-difference Γ-point phonons with their ground state (18 atoms, 32 k-points): 1.7 min on 16 vCPUs (Intel Xeon).", "r²SCAN DFPT permittivity and Born charges with their ground state (18 atoms, 32 k-points, further k-points of its own for the field's response): 18 s on 16 vCPUs (AMD EPYC).", "Together these used 32 vCPU-minutes."]}}